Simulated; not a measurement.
{"formula": "Mg2Cd2TeSe3", "space_group": "C2", "property": "point defect", "of": {"defect": "Li on Cd's site"}, "method": {"name": "r²SCAN+rVV10 supercell at one k-point, searched from several starting structures in PBEsol, corrected for its size, and set against HSE06's band edges", "program": "VASP 6.6.1, with our DFT code for the band edges and the permittivity, and pydefect 0.10.1 for the correction", "known_error": "Twenty-four acceptors' levels were 0.26 eV from measured ones on average, and mostly too deep, and localised holes were up to 0.8 eV too deep; formation energies were 0.5 eV off for Schottky and Frenkel pairs, nearly all in halides, and a like calculation of neutral oxygen vacancies was 0.8 eV off."}, "notes": ["Charges from +1 to −1 were calculated, in a supercell of 48 atoms whose images lie 11.5 Å apart. There, at one mean-value k-point, away from Γ, VASP relaxed ten defect structures with PBEsol, and then, with r²SCAN+rVV10, the best at each charge that the defect held. A relaxation stops, often at its first step in the second functional, once it is predicted to gain under 4 meV more in the first or 8 meV in the second, and that gain is counted. One that runs out of steps may have up to 50 meV left. The size correction (after Kumagai and Oba) uses a static permittivity of 8.2 to 8.3 by axis.", "Only the nearest neighbours are listed, so longer bonds may be left out.", "The remaining notes are on the crystal's structure and ground state.", "The gap in r²SCAN+rVV10 is typically 20 to 30% too narrow, by our tests.", "With spin–orbit coupling a gap in r²SCAN+rVV10 is usually too narrow, so it needn't be nearer the real one than the gap without."], "caution": "Some of these results are doubtful; see the notes after them.", "structure": {"cell": {"a": 13.672, "b": 6.128, "c": 6.129, "beta": 116.44}, "sites": [["Mg", "4c", 0.132, 0, 0.3975], ["Cd", "4c", 0.128, 0.4753, 0.8691], ["Te", "2a", 0, 0.7496, 0], ["Se", "2b", 0, 0.2245, 0.5], ["Se", "4c", 0.25, 0.2359, 0.2595]], "relaxed_in": "r²SCAN+rVV10", "starting_structure": "a calculated one from the Open Quantum Materials Database"}, "values": {"host_band_gap_eV": 2.38, "stable_charges": [0, -1], "further_charges_may_be_stable": true, "transition_levels": [{"charges": "0/-1", "above_valence_band_eV": 0.77, "below_conduction_band_eV": 1.61, "kind": "hole localised at the defect"}], "formation_energy_with_fermi_level_at_valence_band_top_eV": {"+1": 1.69, "0": 0.92, "-1": 1.69}, "formation_energy_with_fermi_level_in_mid_gap_eV": 0.5, "growth_for_these_energies": {"favours_the_defect": "most", "chemical_potentials_from_elements_at_0_K_eV": {"Li": -1.92, "Cd": -1.03}, "in_equilibrium_with": ["the phases into which the crystal would decompose, in its place", "elemental Te", "solid CdSe from the Materials Project", "solid CdTe from the Materials Project", "solid Li₂Se from the Materials Project"]}, "unpaired_electrons": {"0": 1, "-1": 0}, "capture_of_a_carrier": {"charge_before": 0, "captures": "electron", "zero_phonon_line_eV": 1.61, "relaxation_energy_eV": 0.54, "mean_phonon_energy_meV": 24, "huang_rhys_factor": 22.1, "classical_barrier_to_nonradiative_capture_eV": 0.54, "emission_peak_if_radiative_eV": 1.08, "emission_width_at_300_K_eV": 0.41}}, "ground_state": {"method": "r²SCAN+rVV10", "program": "our DFT code", "energy_above_hull_meV_per_atom": 49, "magnetic_order": "none"}, "notes_on_the_results": {"notes": ["Aligned by the mean electrostatic potential, HSE06's valence-band top lies 0.28 eV below r²SCAN+rVV10's, and its conduction-band bottom 0.14 eV above r²SCAN+rVV10's, whose gap is 1.96 eV with the supercell's settings. These values leave out spin–orbit coupling, which narrows the ground state's gap by 0.15 eV. Unless it is said below, a deep level stays put while those edges move, so its depth changes by that edge's shift.", "At the level (0/−1) the hole is localised on a single Te (one with 1 Cd, 1 Li and 2 Mg neighbours). Its energy is taken from the orbital that it empties, in the distorted cell with that orbital filled, since r²SCAN would spread it out, and moves with the valence-band top from r²SCAN to HSE06. It isn't known whether the defect can turn positive, since no starting structure put a second hole into the first one's distortion.", "At a charge of −1, it has 3 Se at 2.54 to 2.58 Å and 1 Te at 2.74 Å, where Cd had 3 Se at 2.66 Å and 1 Te at 2.79 Å. At a charge of 0 the defect has the localised hole. 67% of its orbital is on one Te. The Te's 2 bonds to Mg, of 2.73 Å, lengthen by 0.09 Å, its bond to Li, of 2.74 Å, lengthens by 0.52 Å, and its bond to Cd, of 2.76 Å, lengthens by 0.09 Å. The Te moves 0.37 Å relative to those neighbours.", "At a charge of +1 it or the atoms near it can rearrange, but the best such structure that was found misses being stable by 0.77 eV where it comes nearest: it has 3 Se at 2.42 to 2.59 Å and 1 Te at 2.63 Å, where Cd had 3 Se at 2.66 Å and 1 Te at 2.79 Å, and lies 0.5 Å off the site, and 2 Se atoms have moved 1.0 to 1.1 Å off their sites, and two Se have formed a bond of 2.42 Å.", "These energies put the crystal 49 meV per atom above its competing phases of other formulas, so it is taken as level with them, which narrows the chemical potentials' range or fixes them.", "At a charge of 0 the defect can capture an electron from the conduction-band bottom, which frees 1.61 eV. The atoms then move, by 4.9 amu^½ Å in mass-weighted distance, and give 0.54 eV to phonons, so the emission peaks at 1.08 eV. Of that relaxation, 0.10 eV is the correction for the cell's size, mostly for the ions' polarisation beyond it. The motion and its forces are only those within the cell. By the forces that set off that motion, the phonons' mean energy is 24 meV, and so the Huang–Rhys factor is 22. That makes the band 0.27 eV wide at half its height in the cold, and 0.41 eV at 300 K. The two states' parabolas cross 0.54 eV up, which is the classical barrier to capture without light. Any error in HSE06's gap passes into these energies. Stiff modes rule the phonons' mean energy, so the Huang–Rhys factor is a lower bound. In our tests in GaN, this method's emission peaks were 0.15 to 0.9 eV too low.", "With the Fermi level less than 0.70 eV below the conduction-band bottom its energy is below zero, so it would form until it had pushed the Fermi level back."]}, "run_times": {"this_property": ["Our DFT code, r²SCAN single point, 2 runs (8 atoms): 8 s (36 k-points) and 30 s (200 k-points) on 4 vCPUs.", "Our DFT code, r²SCAN single point with band energies (8 atoms, 36 k-points, bands at 106 k-points): 9 s on 16 vCPUs (AMD EPYC).", "Our DFT code, r²SCAN single point with band energies, 2 runs (8 atoms): 8 s (75 k-points, bands at 4 k-points) and 13 s (36 k-points, bands at 5 k-points) on 4 vCPUs.", "Our DFT code, HSE06 single point (8 atoms, 48 k-points): 44 s on 16 vCPUs (AMD EPYC).", "Our DFT code, r²SCAN DFPT Γ-point phonons, permittivity and Born charges with their ground state (8 atoms, 72 k-points, 7×7×7 k-mesh for the density and further k-points of its own for the field's response): 2.6 min on 16 vCPUs (AMD EPYC).", "pydefect, finite-size charge corrections, 15 runs: 2 to 4 s each on 4 vCPUs (AMD EPYC), summing to 46 s.", "Its runs, timed or not, include those on the perfect crystal, and any on an element, but not those behind its hull of competing phases."]}}